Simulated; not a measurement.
{"formula": "LaRhAs2", "space_group": "R-3m", "property": "orbital make-up of the electronic states", "method": {"name": "r²SCAN, with Löwdin's projections of the states", "program": "our DFT code", "known_error": "In our tests on 61 crystals, our DFT code and VASP agreed within 0.05 eV on a centre and 1 point on a share nine times in ten, but another choice of orbitals often changes a share by 10 to 60% of itself, and typically moves a centre by 0.1 eV, or by 0.3 for an early metal's d and 0.7 for a metal's p."}, "notes": ["Our DFT code projects the states on free atoms' orbitals, made orthogonal by Löwdin's method, and our own script averages over energy, so counts and shares are approximate.", "A shell's centre is the mean energy of the middle 80% of its filled states, over all its element's atoms, and its marks are the means around their 10% and 90% points. Its count includes its share of the bonds, so a formally empty shell has one too.", "Energies are from the Fermi level, and states are counted down to −12 eV, or −17 for La 5d, As 4s and As 4p. A shell may have gaps between its marks, so its centre is a mean and needn't be a level. Weight in a distant band can pull a mark far out, and the centre too.", "Densities of states are of both spins, and are converged to about 5%, except beside narrow peaks and in dips. Those at the Fermi level are averaged over about 0.1 eV, so beside a steep edge they take in its tail.", "The rest of the states lies in shells that aren't named, such as most elements' outer s, or in no orbital, as between the atoms. Most metals' empty p shells aren't projected on, so their neighbours' counts and shares take in part of that weight.", "The d shell of La is wide enough to take in part of the neighbours' states, so its weight in the filled states and at the Fermi level can be too high.", "The f shell of La is empty in the free atom, so its count is mixed in from other states, and its weight in the filled states and at the Fermi level depends much on the projection."], "caution": "The crystal's structure or ground state is in some doubt; see the notes after the results.", "structure": {"cell": {"a": 4.075, "c": 17.234}, "sites": [["La", "3a", 0, 0, 0], ["Rh", "3b", 0, 0, 0.5], ["As", "6c", 0, 0, 0.2266]], "relaxed_in": "r²SCAN", "starting_structure": "a calculated one from the Alexandria database"}, "values": {"filled_shells": {"La 5d": {"electrons_per_atom": 2.1, "centre_eV": null, "lower_mark_eV": null, "upper_mark_eV": -1.2}, "La 4f": {"electrons_per_atom": 0.2, "centre_eV": -1.94, "lower_mark_eV": -5.4, "upper_mark_eV": -0.6}, "Rh 4d": {"electrons_per_atom": 8.2, "centre_eV": -3.18, "lower_mark_eV": -5.2, "upper_mark_eV": -1.6}, "As 4s": {"electrons_per_atom": 1.5, "centre_eV": -11.51, "lower_mark_eV": -12.6, "upper_mark_eV": -8.5}, "As 4p": {"electrons_per_atom": 3.4, "centre_eV": -3.74, "lower_mark_eV": -5.7, "upper_mark_eV": -1.3}}, "states_at_the_fermi_level_per_eV_per_atom": 0.046, "mean_states_per_eV_per_atom_in_ranges_from_the_fermi_level": {"−1.5 to 0 eV": 0.38, "−0.3 to 0 eV": 0.032, "0 to 0.3 eV": 0.17, "0 to 1.5 eV": 0.68}, "shares_at_the_fermi_level_percent": {"Rh 4d": 31, "La 5d": 27, "As 4p": 25, "As 4s": 6, "La 4f": 4, "the rest": 6}, "states_at_the_fermi_level_per_eV_per_atom_of_its_element": {"La 5d": 0.05, "La 4f": 0.007, "Rh 4d": 0.058, "As 4s": 0.006, "As 4p": 0.023}}, "ground_state": {"method": "r²SCAN", "program": "our DFT code", "energy_above_hull_meV_per_atom": 91, "magnetic_order": "none"}, "notes_on_the_results": {"notes": ["Part of La 5d lies far down, among the s bands, which pull its lower mark down to −10.0 eV, and can pull its centre too, which comes out at −3.52 eV, so neither is given as a value.", "Within 1.5 eV of the Fermi level the density of states, per eV and atom and averaged over about 0.1 eV, is highest (1.11) at +1.30 eV. Within 1.5 eV of the Fermi level it is lowest (0.028) at −0.10 eV.", "The remaining notes are on the crystal's structure and ground state.", "Another structure of this formula, one from Alexandria in space group Cmcm, lies 24 meV per atom below the crystal.", "The ground state's bands, in r²SCAN, touch or overlap only slightly, and that functional can close a real gap."]}, "run_times": {"this_property": ["Our DFT code, r²SCAN single point with density of states (4 atoms, 10×10×10 k-mesh, 19×19×19 k-mesh for the density of states): 20 s on 16 vCPUs (Intel Xeon)."]}}